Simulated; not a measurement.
{"series": "Responses to fields and strains: HfO2, in a cell of 32 formula units, as a film at +3% strain", "what_changes": "the film's plane", "about": "These values are gathered from the members' own records, and the series may have further members that aren't given here. A pair of members is compared in the methods that have both. The methods disagree on it if two put it in opposite orders, each by more than any stated margin, and it's otherwise too close to tell if one is within that margin. Signs are counted likewise. A percentage is null where the mean size is within the margin. Agreement between methods doesn't show that they're right.", "quantities": [{"quantity": "the polar phase's static permittivity normal to the film", "methods_and_checks": ["DFT, for one domain at 0 K, from structures that the learned potential PET-MAD proposed. Each functional has its own relaxations. Against measurements, the static permittivity of stress-free cells in r²SCAN+rVV10 had errors of −31 to +145% (8 values) in HfO2 and its alloys and −11 to +27% (6 values) in ZrO2 and its alloys."], "members": [{"member": "(001)", "r²SCAN+rVV10": 24.8, "r²SCAN": 26.8, "PBEsol": 26.0, "LDA": 23.7}, {"member": "(111)", "r²SCAN+rVV10": 22.7, "r²SCAN": 23.9, "PBEsol": 24.2, "LDA": 22.7}, {"member": "(011)", "r²SCAN+rVV10": 24.3, "r²SCAN": 25.6, "PBEsol": 25.8, "LDA": 24.1}, {"member": "(101)", "r²SCAN+rVV10": 21.9, "r²SCAN": 24.2, "PBEsol": 23.3, "LDA": 21.4}], "agreement": {"margin": 0.2, "all methods": {"on_each_member's_sign": {"agree": 4, "disagree": 0}, "on_each_pair's_order": {"agree": 4, "disagree": 2}}, "r²SCAN against r²SCAN+rVV10": {"on_each_member's_sign": {"agree": 4, "disagree": 0}, "on_each_pair's_order": {"agree": 5, "disagree": 1}, "mean_difference": 1.7, "mean_absolute_difference_as_percent_of_the_mean_size": 7.3, "mean_absolute_difference_in_changes_between_members_as_percent_of_their_mean_size": 38.8}, "PBEsol against r²SCAN+rVV10": {"on_each_member's_sign": {"agree": 4, "disagree": 0}, "on_each_pair's_order": {"agree": 5, "disagree": 0, "too_close_to_tell": 1}, "mean_difference": 1.4, "mean_absolute_difference_as_percent_of_the_mean_size": 6.0, "mean_absolute_difference_in_changes_between_members_as_percent_of_their_mean_size": 9.7}, "LDA against r²SCAN+rVV10": {"on_each_member's_sign": {"agree": 4, "disagree": 0}, "on_each_pair's_order": {"agree": 5, "disagree": 1}, "mean_difference": -0.45, "mean_absolute_difference_as_percent_of_the_mean_size": 1.9, "mean_absolute_difference_in_changes_between_members_as_percent_of_their_mean_size": 35.0}}}, {"quantity": "the polar phase's e33, in C/m²", "methods_and_checks": ["DFT, for one domain at 0 K, from structures that the learned potential PET-MAD proposed. Each functional has its own relaxations. Signs are for an axis along the polarisation, as counted from the fluorite structure. This quantity wasn't checked against measurements in HfO2 or ZrO2."], "members": [{"member": "(001)", "r²SCAN+rVV10": -2.46, "r²SCAN": -2.7, "PBEsol": -2.41, "LDA": -2.35}, {"member": "(111)", "r²SCAN+rVV10": -1.79, "r²SCAN": -2.23, "PBEsol": -1.75, "LDA": -1.54}, {"member": "(011)", "r²SCAN+rVV10": -2.14, "r²SCAN": -2.65, "PBEsol": -2.04, "LDA": -1.81}, {"member": "(101)", "r²SCAN+rVV10": -2.07, "r²SCAN": -3.09, "PBEsol": -2.1, "LDA": -1.69}], "agreement": {"margin": 0.015, "all methods": {"on_each_member's_sign": {"agree": 4, "disagree": 0}, "on_each_pair's_order": {"agree": 4, "disagree": 2}}, "r²SCAN against r²SCAN+rVV10": {"on_each_member's_sign": {"agree": 4, "disagree": 0}, "on_each_pair's_order": {"agree": 4, "disagree": 2}, "mean_difference": -0.552, "mean_absolute_difference_as_percent_of_the_mean_size": 26.1, "mean_absolute_difference_in_changes_between_members_as_percent_of_their_mean_size": 115.9}, "PBEsol against r²SCAN+rVV10": {"on_each_member's_sign": {"agree": 4, "disagree": 0}, "on_each_pair's_order": {"agree": 5, "disagree": 1}, "mean_difference": 0.04, "mean_absolute_difference_as_percent_of_the_mean_size": 2.6, "mean_absolute_difference_in_changes_between_members_as_percent_of_their_mean_size": 19.2}, "LDA against r²SCAN+rVV10": {"on_each_member's_sign": {"agree": 4, "disagree": 0}, "on_each_pair's_order": {"agree": 6, "disagree": 0}, "mean_difference": 0.267, "mean_absolute_difference_as_percent_of_the_mean_size": 12.6, "mean_absolute_difference_in_changes_between_members_as_percent_of_their_mean_size": 42.8}}}, {"quantity": "the polar phase's d33 with its plane clamped, in pm/V", "methods_and_checks": ["DFT, for one domain at 0 K, from structures that the learned potential PET-MAD proposed. Each functional has its own relaxations. Signs are for an axis along the polarisation, as counted from the fluorite structure. This quantity wasn't checked against measurements in HfO2 or ZrO2."], "members": [{"member": "(001)", "note": "Its own record lists a doubt. The polar phase's softest strain has a modulus of 56 GPa in r²SCAN+rVV10, 35 GPa in r²SCAN, 50 GPa in PBEsol and 69 GPa in LDA, so the constants d that involve it are uncertain.", "r²SCAN+rVV10": -7.05, "r²SCAN": -7.92, "PBEsol": -7.22, "LDA": -6.77}, {"member": "(111)", "r²SCAN+rVV10": -0.38, "r²SCAN": -0.69, "PBEsol": -0.08, "LDA": 0.24}, {"member": "(011)", "r²SCAN+rVV10": -3.25, "r²SCAN": -3.8, "PBEsol": -3.24, "LDA": -2.76}, {"member": "(101)", "r²SCAN+rVV10": -2.37, "r²SCAN": -3.3, "PBEsol": -2.34, "LDA": -1.72}], "agreement": {"margin": 0.05, "all methods": {"on_each_member's_sign": {"agree": 3, "disagree": 1}, "on_each_pair's_order": {"agree": 6, "disagree": 0}}, "r²SCAN against r²SCAN+rVV10": {"on_each_member's_sign": {"agree": 4, "disagree": 0}, "on_each_pair's_order": {"agree": 6, "disagree": 0}, "mean_difference": -0.665, "mean_absolute_difference_as_percent_of_the_mean_size": 20.4, "mean_absolute_difference_in_changes_between_members_as_percent_of_their_mean_size": 10.4}, "PBEsol against r²SCAN+rVV10": {"on_each_member's_sign": {"agree": 4, "disagree": 0}, "on_each_pair's_order": {"agree": 6, "disagree": 0}, "mean_difference": 0.0425, "mean_absolute_difference_as_percent_of_the_mean_size": 3.9, "mean_absolute_difference_in_changes_between_members_as_percent_of_their_mean_size": 6.8}, "LDA against r²SCAN+rVV10": {"on_each_member's_sign": {"agree": 3, "disagree": 1}, "on_each_pair's_order": {"agree": 6, "disagree": 0}, "mean_difference": 0.51, "mean_absolute_difference_as_percent_of_the_mean_size": 15.6, "mean_absolute_difference_in_changes_between_members_as_percent_of_their_mean_size": 5.9}}}, {"quantity": "the monoclinic phase's static permittivity normal to the film, with its long axis (when stress-free) at about 45° to the film's normal, its twofold axis in the film's plane and the normal within its obtuse angle", "methods_and_checks": ["DFT, for one domain at 0 K, from structures that the learned potential PET-MAD proposed. Each functional has its own relaxations. Against measurements, the static permittivity of stress-free cells in r²SCAN+rVV10 had errors of −31 to +145% (8 values) in HfO2 and its alloys and −11 to +27% (6 values) in ZrO2 and its alloys."], "members": [{"member": "(011)", "r²SCAN+rVV10": 19.8, "r²SCAN": 20.1, "PBEsol": 20.6, "LDA": 19.7}, {"member": "(101)", "r²SCAN+rVV10": 19.0, "r²SCAN": 19.3, "PBEsol": 19.8, "LDA": 19.0}], "agreement": {"margin": 0.2, "all methods": {"on_each_member's_sign": {"agree": 2, "disagree": 0}, "on_each_pair's_order": {"agree": 1, "disagree": 0}}, "r²SCAN against r²SCAN+rVV10": {"on_each_member's_sign": {"agree": 2, "disagree": 0}, "on_each_pair's_order": {"agree": 1, "disagree": 0}, "mean_difference": 0.3, "mean_absolute_difference_as_percent_of_the_mean_size": 1.5, "mean_absolute_difference_in_changes_between_members_as_percent_of_their_mean_size": 0.0}, "PBEsol against r²SCAN+rVV10": {"on_each_member's_sign": {"agree": 2, "disagree": 0}, "on_each_pair's_order": {"agree": 1, "disagree": 0}, "mean_difference": 0.8, "mean_absolute_difference_as_percent_of_the_mean_size": 4.1, "mean_absolute_difference_in_changes_between_members_as_percent_of_their_mean_size": 0.0}, "LDA against r²SCAN+rVV10": {"on_each_member's_sign": {"agree": 2, "disagree": 0}, "on_each_pair's_order": {"agree": 1, "disagree": 0}, "mean_difference": -0.05, "mean_absolute_difference_as_percent_of_the_mean_size": 0.3, "mean_absolute_difference_in_changes_between_members_as_percent_of_their_mean_size": 12.5}}}]}